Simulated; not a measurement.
{"formula": "BiGaV2O8", "space_group": "P-3m1", "property": "dielectric response", "method": {"name": "r²SCAN perturbation theory, at 0 K", "program": "dft", "known_error": "In our tests of r²SCAN on salts of Pb or Bi, without spin–orbit coupling, no electronic permittivity under 10 was compared with a measurement."}, "notes": ["The indices and the reflectance, at normal incidence, hold well below the gap and above the vibrations, and the polarisability is by Clausius and Mossotti's relation. A single permittivity is a mean over directions, and the single index and the reflectance follow from the mean electronic permittivity. The principal indices are listed lowest first, and the birefringence is their spread.", "Tensors have x along a and y in the plane of a and b, and a Born tensor is that of the atom at its site's listed position, with a row for each direction of the field. An element's sites are numbered in the structure's order.", "The listed frequencies are harmonic, at Γ and transverse, with each degenerate set given once, and a negative one is imaginary. Stability away from Γ wasn't calculated.", "The remaining notes are on the crystal's structure and ground state.", "With spin–orbit coupling a gap in r²SCAN is usually too narrow, so it needn't be nearer the real one than the gap without."], "caution": "Some of these results are doubtful; see the notes after them.", "values": {"static_permittivity": null, "electronic_permittivity": 4.36, "ionic_permittivity": null, "refractive_index": 2.09, "principal_refractive_indices": [1.951, 2.153, 2.153], "birefringence": 0.202, "reflectance_below_the_gap": 0.124, "electronic_polarisability_Å3_per_formula_unit": 20.9, "static_permittivity_tensor": null, "electronic_permittivity_tensor": [[4.64, 0, 0], [0, 4.64, 0], [0, 0, 3.81]], "born_charges_e": [{"site": "Bi", "mean": 4.67, "tensor": [[4.61, 0, 0], [0, 4.61, 0], [0, 0, 4.79]]}, {"site": "Ga", "mean": 4.48, "tensor": [[4.13, 0, 0], [0, 4.13, 0], [0, 0, 5.19]]}, {"site": "V", "mean": 3.89, "tensor": [[4.78, 0, 0], [0, 4.78, 0], [0, 0, 2.13]]}, {"site": "O1", "mean": -1.09, "tensor": [[-0.77, 0, 0], [0, -0.77, 0], [0, 0, -1.73]]}, {"site": "O2", "mean": -2.46, "tensor": [[-3.75, 1.66, 0.16], [1.66, -1.83, -0.09], [0.28, -0.16, -1.8]]}], "infrared_active_frequencies_cm-1": [-47, 76, 144, 226, 299, 320, 339, 401, 759, 867, 971], "permittivity_that_each_adds": null, "other_optical_frequencies_cm-1": [100, 150, 153, 177, 219, 373, 404, 442, 724, 925, 969], "highest_polar_longitudinal_frequency_cm-1": 990}, "structure": {"cell": {"a": 5.525, "c": 6.265}, "sites": [["Bi", "1a", 0, 0, 0], ["Ga", "1b", 0, 0, 0.5], ["V", "2d", "1/3", "2/3", 0.2249], ["O", "2d", "1/3", "2/3", 0.9656], ["O", "6i", 0.1581, 0.8419, 0.3005]], "relaxed_in": "r²SCAN", "starting_structure": "a calculated one from the Alexandria database"}, "ground_state": {"method": "r²SCAN", "program": "dft", "energy_above_hull_meV_per_atom": 78, "magnetic_order": "none"}, "notes_on_the_results": {"notes": ["The static permittivity is too unsure to count as a result. A vibration at Γ is imaginary, at 47i cm⁻¹, so in r²SCAN the crystal would distort, unless zero-point motion or heat holds it. The ions' response holds only at a minimum. Moving the atoms along the vibration at 47i cm⁻¹ would lower the space group to Cm or C2, or further, depending on how its components are combined. From the electrons and the real vibrations alone, the static permittivity would be 18.5 in the plane of a and b and 33.4 along c, with a mean of 23.5. That leaves out a polar vibration that came out imaginary or at zero, so a real crystal's value may be far higher for a field along that vibration's dipole.", "The lowest optical vibration's kinetic energy is 42% O and 42% Bi, and the highest one's 81% O and 18% V.", "By site, the lowest vibration's kinetic energy is 42% Bi, 29% O1 and 13% O2.", "The structure's symmetry forbids piezoelectricity.", "The remaining notes are on the crystal's structure and ground state.", "Without spin–orbit coupling, a wide gap in r²SCAN of an oxide of Bi is typically within about 10% of the measured edge of absorption."]}, "run_times": {"this_property": ["r²SCAN DFPT Γ-point phonons, permittivity and Born charges with their ground state (12 atoms, 4×4×4 k-mesh, further k-points of its own for the field's response): 28 s on 16 vCPUs (Intel Xeon)."]}}